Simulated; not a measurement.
{"formula": "Ca2RhAl3", "space_group": "R-3m", "property": "orbital make-up of the electronic states", "method": {"name": "r²SCAN, with Löwdin's projections of the states", "program": "our DFT code", "known_error": "In our tests on 61 crystals, our DFT code and VASP agreed within 0.05 eV on a centre and 1 point on a share nine times in ten, but another choice of orbitals often changes a share by 10 to 60% of itself, and typically moves a centre by 0.1 eV, or by 0.3 for an early metal's d and 0.7 for a metal's p."}, "notes": ["Our DFT code projects the states on free atoms' orbitals, made orthogonal by Löwdin's method, and our own script averages over energy, so counts and shares are approximate.", "A shell's centre is the mean energy of the middle 80% of its filled states, over all its element's atoms, and its marks are the means around their 10% and 90% points. Its count includes its share of the bonds, so a formally empty shell has one too.", "Energies are from the Fermi level, and states are counted down to −12 eV, or −17 for Al 3p. A shell may have gaps between its marks, so its centre is a mean and needn't be a level. Weight in a distant band can pull a mark far out, and the centre too.", "Densities of states are of both spins, and are converged to about 5%, except beside narrow peaks and in dips. Those at the Fermi level are averaged over about 0.1 eV, so beside a steep edge they take in its tail.", "The rest of the states lies in shells that aren't named, such as most elements' outer s, or in no orbital, as between the atoms. Most metals' empty p shells aren't projected on, so their neighbours' counts and shares take in part of that weight.", "The empty d shell of Ca is projected on for the shares, and not for the counts.", "The d shell of Ca is wide enough to take in part of the neighbours' states, so its weight at the Fermi level can be too high."], "structure": {"cell": {"a": 5.51, "c": 13.408}, "sites": [["Ca", "6c", 0, 0, 0.3728], ["Rh", "3a", 0, 0, 0], ["Al", "9d", 0.5, 0, 0.5]], "relaxed_in": "r²SCAN", "starting_structure": "a calculated one from the Alexandria database"}, "values": {"filled_shells": {"Rh 4d": {"electrons_per_atom": 8.6, "centre_eV": -2.2, "lower_mark_eV": -3.5, "upper_mark_eV": -0.9}, "Al 3p": {"electrons_per_atom": 2.6, "centre_eV": -2.64, "lower_mark_eV": -6.2, "upper_mark_eV": -0.5}}, "states_at_the_fermi_level_per_eV_per_atom": 0.45, "mean_states_per_eV_per_atom_in_ranges_from_the_fermi_level": {"−1.5 to 0 eV": 0.56, "−0.3 to 0 eV": 0.47, "0 to 0.3 eV": 0.47, "0 to 1.5 eV": 0.46}, "shares_at_the_fermi_level_percent": {"Al 3p": 44, "Ca 3d": 26, "Rh 4d": 18, "the rest": 12}, "states_at_the_fermi_level_per_eV_per_atom_of_its_element": {"Ca 3d": 0.35, "Rh 4d": 0.47, "Al 3p": 0.39}}, "ground_state": {"method": "r²SCAN", "program": "our DFT code", "energy_above_hull_meV_per_atom": 59, "magnetic_order": "none"}, "notes_on_the_results": {"notes": ["Within 1.5 eV of the Fermi level the density of states, per eV and atom and averaged over about 0.1 eV, is highest (0.78) at −0.65 eV. It stays above half of that from −1.63 to +0.38 eV, which reaches beyond those 1.5 eV. Within 1.5 eV of the Fermi level it is lowest (0.36) at +0.50 eV.", "The remaining notes are on the crystal's structure and ground state.", "Another structure of this formula, one from OQMD in space group P6_3/mmc, lies 59 meV per atom below the crystal."]}, "run_times": {"this_property": ["Our DFT code, r²SCAN single point with density of states, 2 runs (6 atoms, 8×8×8 k-mesh, 15×15×15 k-mesh for the density of states): 9 to 16 s each on 16 vCPUs.", "Of these, the runs added for the analysis of the shells (methods run: r²SCAN) used 2.4 vCPU-minutes.", "Of these, the runs added for the analysis of the Fermi level (methods run: r²SCAN) used 4.3 vCPU-minutes.", "A calculation may also rest on runs that weren't added for it."]}}